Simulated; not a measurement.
{"formula": "SrAu2GaSn", "space_group": "I-4m2", "property": "orbital make-up of the electronic states", "method": {"name": "r²SCAN, with Löwdin's projections of the states", "program": "our DFT code", "known_error": "In our tests on 61 crystals, our DFT code and VASP agreed within 0.05 eV on a centre and 1 point on a share nine times in ten, but another choice of orbitals often changes a share by 10 to 60% of itself, and typically moves a centre by 0.1 eV, or by 0.3 for an early metal's d and 0.7 for a metal's p."}, "notes": ["Our DFT code projects the states on free atoms' orbitals, made orthogonal by Löwdin's method, and our own script averages over energy, so counts and shares are approximate.", "A shell's centre is the mean energy of the middle 80% of its filled states, over all its element's atoms, and its marks are the means around their 10% and 90% points. Its count includes its share of the bonds, so a formally empty shell has one too.", "Energies are from the Fermi level, and states are counted down to −12 eV, or −17 for Ga 4s, Ga 4p, Sn 5s and Sn 5p. A shell may have gaps between its marks, so its centre is a mean and needn't be a level. Weight in a distant band can pull a mark far out, and the centre too.", "Densities of states are of both spins, and are converged to about 5%, except beside narrow peaks and in dips. Those at the Fermi level are averaged over about 0.1 eV, so beside a steep edge they take in its tail.", "The rest of the states lies in shells that aren't named, such as most elements' outer s, or in no orbital, as between the atoms. Most metals' empty p shells aren't projected on, so their neighbours' counts and shares take in part of that weight.", "The empty d shell of Sr is projected on for the shares, and not for the counts.", "The d shell of Sr is wide enough to take in part of the neighbours' states, so its weight at the Fermi level can be too high.", "These states are calculated without spin–orbit coupling, which would split Au 5d and Sn 5p."], "structure": {"cell": {"a": 4.48, "c": 11.719}, "sites": [["Sr", "2a", 0, 0, 0], ["Au", "4e", 0, 0, 0.3823], ["Ga", "2c", 0, 0.5, 0.25], ["Sn", "2d", 0, 0.5, 0.75]], "relaxed_in": "r²SCAN", "starting_structure": "a calculated one from the Alexandria database"}, "values": {"filled_shells": {"Au 5d": {"electrons_per_atom": 9.7, "centre_eV": -4.97, "lower_mark_eV": -6.0, "upper_mark_eV": -3.5}, "Ga 4s": {"electrons_per_atom": 1.5, "centre_eV": -5.96, "lower_mark_eV": -9.4, "upper_mark_eV": -1.5}, "Ga 4p": {"electrons_per_atom": 2.4, "centre_eV": -3.27, "lower_mark_eV": -8.0, "upper_mark_eV": -0.4}, "Sn 5s": {"electrons_per_atom": 1.5, "centre_eV": -7.44, "lower_mark_eV": -10.0, "upper_mark_eV": -1.9}, "Sn 5p": {"electrons_per_atom": 2.9, "centre_eV": -3.37, "lower_mark_eV": -7.1, "upper_mark_eV": -0.5}}, "states_at_the_fermi_level_per_eV_per_atom": 0.4, "mean_states_per_eV_per_atom_in_ranges_from_the_fermi_level": {"−1.5 to 0 eV": 0.42, "−0.3 to 0 eV": 0.42, "0 to 0.3 eV": 0.41, "0 to 1.5 eV": 0.36}, "shares_at_the_fermi_level_percent": {"Ga 4p": 23, "Sn 5p": 23, "Sr 4d": 21, "Au 5d": 10, "Ga 4s": 4, "Sn 5s": 3, "the rest": 15}, "states_at_the_fermi_level_per_eV_per_atom_of_its_element": {"Sr 4d": 0.43, "Au 5d": 0.1, "Ga 4s": 0.087, "Ga 4p": 0.47, "Sn 5s": 0.062, "Sn 5p": 0.46}}, "ground_state": {"method": "r²SCAN", "program": "our DFT code", "energy_above_hull_meV_per_atom": 53, "magnetic_order": "none"}, "notes_on_the_results": {"notes": ["Within 1.5 eV of the Fermi level the density of states, per eV and atom and averaged over about 0.1 eV, is highest (0.53) at −0.50 eV. Within 1.5 eV of the Fermi level it is lowest (0.23) at the upper end of that range.", "The remaining notes are on the crystal's structure and ground state.", "The crystal lies 53 meV per atom above another structure of this formula, one from OQMD in space group P4/nmm."]}, "run_times": {"this_property": ["Our DFT code, r²SCAN single point with density of states, 2 runs (5 atoms, 9×9×9 k-mesh, 16×16×16 k-mesh for the density of states): 16 to 18 s each on 16 vCPUs (AMD EPYC).", "Of these, the runs added for the analysis of the shells (methods run: r²SCAN) used 4.3 vCPU-minutes.", "Of these, the runs added for the analysis of the Fermi level (methods run: r²SCAN) used 4.8 vCPU-minutes.", "A calculation may also rest on runs that weren't added for it."]}}